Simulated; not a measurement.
{"material": "amorphous Sc₀.₈Ti₀.₂O₁.₆ on Si", "family": "amorphous insulators on silicon, germanium and other cubic channels", "design": {"channel": "Si", "host": "Sc", "guest": "Ti", "share": 0.2, "nitrogen": 0}, "what": "one periodic stack of partly crystallised Sc₀.₈Ti₀.₂O₁.₆ and Si(001), with two interfaces", "formula": "Sc36Ti9O88Si88", "method": "A stack is periodic, with two abrupt interfaces on Si(001), and has no native oxide, interlayer, hydrogen or fixed charge. The insulator has just enough extra anions to take the electrons of the faces' cut bonds. The insulator was melted and quenched between the faces by the learned potential PET-MAD, with every mass set to 25 u, under restraints that keep the channel whole, its back bonds free of anions, the anions apart and the film unpolarised. Then r²SCAN relaxed it for up to about eight steps at one k-point, with the channel's inner planes held, and lined up the two sides by the potentials at their atoms. The insulator's edges are medians over 6 cells of the glass alone, which PET-MAD quenched and r²SCAN relaxed. They are from PBE0 with 1/ε∞ of exact exchange, in one snapshot of PET-MAD's zero-point and 300 K vibrations. The channel's edges are HSE06's at r²SCAN's lattice, with the valence edge raised as spin–orbit coupling raises r²SCAN's. The code is our DFT code, but for the channel's lattice and spin–orbit shift and the glass's ε∞, which are VASP's.", "check_against_measurements": {"summary": "This method failed its check, against internal photoemission from one group on 12 channels and photoemission from seven groups on silicon. Between channels, a change in the insulator's conduction edge over the channel's valence edge was 0.68 eV off (root mean square), where 0.5 was allowed and predicting no change gives 0.70. A change of insulator was 0.69 eV off for electrons, against 0.64, and 0.87 for holes, against 0.92. Without silica, both were about twice as far off as predicting no change. Against internal photoemission, the conduction edges of insulators other than silica lay 0.5 eV too low on silicon, on average, and 0.5 eV too high on germanium. Barriers for holes were 0.7 eV too high on average, and Al₂O₃'s and HfO₂'s on silicon 0.9 to 2.3 eV too high. Nine of the alloy channels weren't compared, SiGe among them. The channel's gap, which the barrier for electrons subtracts, is unchecked, as are the density, the permittivity and the bonds.", "properties": {}}, "caveats": ["The potential feels no long-range field, and it sets where the ions near the interface end up, and so the interface's dipole. Melting eight pairs again in r²SCAN moved their mean barriers by up to 0.7 eV, and the standard errors leave that out.", "A stack has a gap if r²SCAN gives it over 0.3 eV at its one k-point. The others are averaged in, and the mean is unsound if they are the majority.", "By our own rule, a cell is partly crystallised if its cations' strongest Bragg peak is over half a perfect crystal's. Glassy ones have 0.15 to 0.4 of it, and some lie between.", "The hybrid's gaps of these glasses can miss those of real films by about 2 eV either way. Silica's is 9.9 eV against a measured 8.9 (Afanas'ev and Stesmans, 2000)."], "against_photoemission": "This very pair wasn't compared. In the check's Sc₂O₃ on Si, the insulator's conduction edge over the channel's valence edge is 0.33 eV below one group's measured value, and the barrier for holes is 0.51 eV above what follows from that group's gap of the insulator. This design may miss by another amount.", "this_stack": {"electron_barrier_ev": 0.97, "hole_barrier_ev": 3.451, "r2scan_gap_at_one_k_point_ev": 0.779}, "mean_of_all_stacks": {"electron_barrier_ev": 0.99, "hole_barrier_ev": 3.43, "percent_with_a_gap": 100.0}, "partly_crystallised": true, "strongest_bragg_peak_of_the_cations": 0.508, "mean_atom_of_the_channel_faces": {"bonds_to_insulator_anions": 2.0, "bonds_to_insulator_cations": 0.0, "bonds_along_the_face": 0.0, "share_with_under_four_bonds": 0.0}, "largest_force_left_ev_angstrom": 0.095, "quench_ps": 13.8, "structure_from_learned_potential": {"lattice_angstrom": [[10.88, 0.0, 0.0], [0.0, 10.88, 0.0], [0.0, 0.0, 30.6]], "sites_fractional": [["Si", 0.9934, 0.9796, 0.4434], ["Si", 0.283, 0.2724, 0.4508], ["Si", 0.0269, 0.5321, 0.441], ["Si", 0.2292, 0.7456, 0.4425], ["Si", 0.5135, 0.03, 0.447], ["Si", 0.7352, 0.2319, 0.438], ["Si", 0.4835, 0.4859, 0.4455], ["Si", 0.7783, 0.7787, 0.4475], ["Si", 0.1339, 0.3758, 0.4038], ["Si", 0.3763, 0.1325, 0.4001], ["Si", 0.12, 0.8717, 0.395], ["Si", 0.3736, 0.6274, 0.4019], ["Si", 0.6213, 0.3778, 0.3989], ["Si", 0.8815, 0.1209, 0.3991], ["Si", 0.6238, 0.8785, 0.405], ["Si", 0.8761, 0.6336, 0.4001], ["Si", 0.0051, 0.2532, 0.3573], ["Si", 0.2513, 0.0029, 0.356], ["Si", 0.9972, 0.7487, 0.3525], ["Si", 0.252, 0.501, 0.3563], ["Si", 0.5004, 0.2515, 0.3542], ["Si", 0.749, 0.9983, 0.3564], ["Si", 0.5018, 0.7517, 0.3582], ["Si", 0.7509, 0.5029, 0.3566], ["Si", 0.125, 0.125, 0.3111], ["Si", 0.375, 0.375, 0.3111], ["Si", 0.125, 0.625, 0.3111], ["Si", 0.375, 0.875, 0.3111], ["Si", 0.625, 0.125, 0.3111], ["Si", 0.875, 0.375, 0.3111], ["Si", 0.625, 0.625, 0.3111], ["Si", 0.875, 0.875, 0.3111], ["Si", 0.0, 0.0, 0.2667], ["Si", 0.25, 0.25, 0.2667], ["Si", 0.0, 0.5, 0.2667], ["Si", 0.25, 0.75, 0.2667], ["Si", 0.5, 0.0, 0.2667], ["Si", 0.75, 0.25, 0.2667], ["Si", 0.5, 0.5, 0.2667], ["Si", 0.75, 0.75, 0.2667], ["Si", 0.125, 0.375, 0.2222], ["Si", 0.375, 0.125, 0.2222], ["Si", 0.125, 0.875, 0.2222], ["Si", 0.375, 0.625, 0.2222], ["Si", 0.625, 0.375, 0.2222], ["Si", 0.875, 0.125, 0.2222], ["Si", 0.625, 0.875, 0.2222], ["Si", 0.875, 0.625, 0.2222], ["Si", 0.0, 0.25, 0.1778], ["Si", 0.25, 0.0, 0.1778], ["Si", 0.0, 0.75, 0.1778], ["Si", 0.25, 0.5, 0.1778], ["Si", 0.5, 0.25, 0.1778], ["Si", 0.75, 0.0, 0.1778], ["Si", 0.5, 0.75, 0.1778], ["Si", 0.75, 0.5, 0.1778], ["Si", 0.125, 0.125, 0.1333], ["Si", 0.375, 0.375, 0.1333], ["Si", 0.125, 0.625, 0.1333], ["Si", 0.375, 0.875, 0.1333], ["Si", 0.625, 0.125, 0.1333], ["Si", 0.875, 0.375, 0.1333], ["Si", 0.625, 0.625, 0.1333], ["Si", 0.875, 0.875, 0.1333], ["Si", 0.998, 0.9995, 0.0868], ["Si", 0.2499, 0.2523, 0.0876], ["Si", 0.999, 0.4995, 0.087], ["Si", 0.2497, 0.7526, 0.0873], ["Si", 0.497, 0.9982, 0.0892], ["Si", 0.7501, 0.2527, 0.087], ["Si", 0.501, 0.4947, 0.0873], ["Si", 0.7562, 0.7478, 0.0888], ["Si", 0.1266, 0.3777, 0.0416], ["Si", 0.3744, 0.1236, 0.0432], ["Si", 0.1214, 0.8735, 0.0399], ["Si", 0.3747, 0.622, 0.0446], ["Si", 0.6263, 0.3732, 0.0391], ["Si", 0.8723, 0.126, 0.0419], ["Si", 0.6276, 0.8731, 0.0477], ["Si", 0.8758, 0.6243, 0.0405], ["Si", 0.0105, 0.241, 0.9972], ["Si", 0.2202, 0.0303, 0.9988], ["Si", 0.0228, 0.7232, 0.9936], ["Si", 0.2362, 0.5209, 0.9965], ["Si", 0.5228, 0.2164, 0.9973], ["Si", 0.7282, 0.0093, 0.0003], ["Si", 0.5235, 0.7297, 0.0045], ["Si", 0.7286, 0.5256, 0.9941], ["O", 0.634, 0.7637, 0.7769], ["O", 0.473, 0.3985, 0.672], ["O", 0.0267, 0.1646, 0.6107], ["O", 0.738, 0.757, 0.5844], ["Sc", 0.6592, 0.1632, 0.5275], ["O", 0.6309, 0.1291, 0.4572], ["Sc", 0.819, 0.7992, 0.6421], ["O", 0.3037, 0.8016, 0.7059], ["O", 0.7243, 0.9988, 0.5511], ["O", 0.2079, 0.929, 0.7838], ["Sc", 0.5189, 0.5879, 0.6563], ["O", 0.7153, 0.9538, 0.6402], ["Ti", 0.0997, 0.8618, 0.5879], ["O", 0.7396, 0.4782, 0.5526], ["O", 0.2336, 0.7581, 0.8937], ["O", 0.9831, 0.7618, 0.9437], ["O", 0.2719, 0.8358, 0.4804], ["O", 0.1301, 0.6213, 0.9811], ["Ti", 0.5884, 0.8499, 0.8386], ["Sc", 0.8363, 0.0936, 0.6104], ["O", 0.5499, 0.5439, 0.4869], ["O", 0.519, 0.9556, 0.7894], ["O", 0.2554, 0.2069, 0.4966], ["O", 0.1943, 0.7365, 0.6095], ["O", 0.114, 0.1326, 0.9815], ["Sc", 0.1285, 0.2969, 0.7401], ["O", 0.4602, 0.8017, 0.9649], ["O", 0.7863, 0.4872, 0.9479], ["Sc", 0.8809, 0.3907, 0.9064], ["O", 0.9532, 0.0813, 0.8104], ["Sc", 0.1408, 0.642, 0.6678], ["O", 0.4331, 0.8919, 0.8637], ["Sc", 0.8726, 0.8788, 0.9083], ["O", 0.8441, 0.6176, 0.7756], ["O", 0.7604, 0.2493, 0.8903], ["Sc", 0.3806, 0.3939, 0.5521], ["O", 0.8945, 0.3812, 0.6503], ["O", 0.37, 0.7008, 0.7938], ["O", 0.5788, 0.6974, 0.8578], ["O", 0.9091, 0.1022, 0.6769], ["O", 0.2921, 0.4809, 0.8316], ["Sc", 0.8456, 0.8481, 0.5406], ["O", 0.9343, 0.2728, 0.7427], ["O", 0.7679, 0.4512, 0.7202], ["O", 0.7902, 0.2392, 0.5687], ["O", 0.1284, 0.6909, 0.8192], ["O", 0.2096, 0.9592, 0.5649], ["Sc", 0.6283, 0.6244, 0.5378], ["O", 0.947, 0.6542, 0.6493], ["Sc", 0.8735, 0.3821, 0.5321], ["Sc", 0.3672, 0.6692, 0.5809], ["Sc", 0.6547, 0.3644, 0.5976], ["O", 0.4536, 0.0196, 0.4948], ["O", 0.3832, 0.3827, 0.4655], ["Sc", 0.1408, 0.8797, 0.7257], ["O", 0.107, 0.6866, 0.7315], ["O", 0.7827, 0.2749, 0.4857], ["Sc", 0.2713, 0.8195, 0.8323], ["O", 0.9718, 0.2895, 0.9498], ["Sc", 0.8034, 0.2705, 0.6945], ["O", 0.1568, 0.9518, 0.6575], ["O", 0.7817, 0.9359, 0.9594], ["Sc", 0.0934, 0.587, 0.5336], ["O", 0.4954, 0.2263, 0.7483], ["Sc", 0.9045, 0.0595, 0.745], ["Sc", 0.6556, 0.3404, 0.8443], ["Ti", 0.1261, 0.1033, 0.9105], ["O", 0.6893, 0.2166, 0.6447], ["O", 0.6715, 0.1701, 0.8146], ["Sc", 0.9641, 0.745, 0.7923], ["O", 0.4933, 0.5211, 0.5828], ["Sc", 0.3673, 0.3521, 0.9127], ["O", 0.8819, 0.8865, 0.464], ["Sc", 0.0699, 0.6693, 0.8868], ["Sc", 0.8896, 0.4362, 0.7778], ["Sc", 0.3649, 0.9031, 0.6553], ["Ti", 0.3011, 0.4118, 0.6621], ["Sc", 0.4714, 0.5605, 0.8353], ["O", 0.1257, 0.4647, 0.6685], ["O", 0.7249, 0.9348, 0.8623], ["O", 0.2703, 0.5511, 0.5413], ["O", 0.4755, 0.7637, 0.6318], ["Ti", 0.0813, 0.1049, 0.6644], ["O", 0.1768, 0.2257, 0.8001], ["O", 0.0771, 0.4452, 0.7822], ["O", 0.1295, 0.6361, 0.4609], ["O", 0.2919, 0.425, 0.732], ["Ti", 0.6873, 0.6321, 0.7476], ["O", 0.175, 0.2421, 0.6756], ["Sc", 0.8107, 0.1053, 0.8576], ["O", 0.2739, 0.354, 0.6054], ["O", 0.4559, 0.2512, 0.9523], ["Ti", 0.5851, 0.1026, 0.769], ["O", 0.2486, 0.0017, 0.9459], ["O", 0.0939, 0.0823, 0.7332], ["O", 0.8235, 0.4089, 0.8353], ["O", 0.5375, 0.28, 0.5546], ["O", 0.9336, 0.9173, 0.6013], ["O", 0.4993, 0.7591, 0.5478], ["O", 0.1961, 0.2514, 0.8936], ["O", 0.6246, 0.1109, 0.9852], ["Ti", 0.1241, 0.0692, 0.8054], ["O", 0.7459, 0.7314, 0.4967], ["Sc", 0.477, 0.4088, 0.739], ["O", 0.7441, 0.6914, 0.6938], ["Sc", 0.2565, 0.0115, 0.5052], ["O", 0.4844, 0.9596, 0.7036], ["O", 0.2973, 0.4719, 0.9519], ["O", 0.9651, 0.0487, 0.9008], ["O", 0.1786, 0.0193, 0.8607], ["O", 0.9735, 0.4907, 0.4883], ["Sc", 0.0702, 0.3484, 0.6195], ["Sc", 0.3566, 0.8654, 0.9211], ["Sc", 0.4615, 0.8093, 0.745], ["O", 0.3252, 0.5747, 0.6491], ["O", 0.0366, 0.4858, 0.8816], ["O", 0.9358, 0.7715, 0.8578], ["O", 0.582, 0.4748, 0.7915], ["O", 0.0782, 0.025, 0.4823], ["O", 0.9538, 0.8825, 0.7474], ["O", 0.6217, 0.6291, 0.9851], ["Sc", 0.217, 0.5802, 0.7751], ["O", 0.479, 0.0122, 0.6178], ["O", 0.0221, 0.7633, 0.5443], ["Ti", 0.8296, 0.5325, 0.6676], ["O", 0.7147, 0.1018, 0.7283], ["Sc", 0.1473, 0.3816, 0.8433], ["O", 0.5221, 0.6099, 0.7213], ["Sc", 0.582, 0.8831, 0.5873], ["Sc", 0.5935, 0.0653, 0.6667], ["O", 0.0223, 0.4457, 0.568], ["O", 0.6897, 0.5198, 0.6371], ["O", 0.5062, 0.413, 0.8748]]}, "structure_after_r2scan": {"lattice_angstrom": [[10.88, 0.0, 0.0], [0.0, 10.88, 0.0], [0.0, 0.0, 30.6]], "sites_fractional": [["Si", 0.9917, 0.9796, 0.4436], ["Si", 0.2823, 0.2718, 0.4513], ["Si", 0.0254, 0.53, 0.441], ["Si", 0.2271, 0.744, 0.4438], ["Si", 0.5121, 0.0275, 0.4474], ["Si", 0.7324, 0.2294, 0.4385], ["Si", 0.4824, 0.4838, 0.4463], ["Si", 0.7793, 0.7781, 0.4482], ["Si", 0.1334, 0.3745, 0.4044], ["Si", 0.3752, 0.1312, 0.4008], ["Si", 0.1193, 0.8705, 0.3961], ["Si", 0.3735, 0.6273, 0.4034], ["Si", 0.6206, 0.3769, 0.3998], ["Si", 0.8798, 0.1209, 0.3998], ["Si", 0.6234, 0.8768, 0.406], ["Si", 0.8754, 0.6329, 0.4006], ["Si", 0.0043, 0.2524, 0.3573], ["Si", 0.2501, 0.0018, 0.3562], ["Si", 0.9972, 0.7485, 0.3527], ["Si", 0.2522, 0.5011, 0.3568], ["Si", 0.5, 0.2508, 0.3545], ["Si", 0.7482, 0.9973, 0.3567], ["Si", 0.5013, 0.7505, 0.3583], ["Si", 0.7501, 0.5018, 0.3566], ["Si", 0.125, 0.125, 0.3111], ["Si", 0.375, 0.375, 0.3111], ["Si", 0.125, 0.625, 0.3111], ["Si", 0.375, 0.875, 0.3111], ["Si", 0.625, 0.125, 0.3111], ["Si", 0.875, 0.375, 0.3111], ["Si", 0.625, 0.625, 0.3111], ["Si", 0.875, 0.875, 0.3111], ["Si", 0.0, 0.0, 0.2667], ["Si", 0.25, 0.25, 0.2667], ["Si", 0.0, 0.5, 0.2667], ["Si", 0.25, 0.75, 0.2667], ["Si", 0.5, 0.0, 0.2667], ["Si", 0.75, 0.25, 0.2667], ["Si", 0.5, 0.5, 0.2667], ["Si", 0.75, 0.75, 0.2667], ["Si", 0.125, 0.375, 0.2222], ["Si", 0.375, 0.125, 0.2222], ["Si", 0.125, 0.875, 0.2222], ["Si", 0.375, 0.625, 0.2222], ["Si", 0.625, 0.375, 0.2222], ["Si", 0.875, 0.125, 0.2222], ["Si", 0.625, 0.875, 0.2222], ["Si", 0.875, 0.625, 0.2222], ["Si", 0.0, 0.25, 0.1778], ["Si", 0.25, 0.0, 0.1778], ["Si", 0.0, 0.75, 0.1778], ["Si", 0.25, 0.5, 0.1778], ["Si", 0.5, 0.25, 0.1778], ["Si", 0.75, 0.0, 0.1778], ["Si", 0.5, 0.75, 0.1778], ["Si", 0.75, 0.5, 0.1778], ["Si", 0.125, 0.125, 0.1333], ["Si", 0.375, 0.375, 0.1333], ["Si", 0.125, 0.625, 0.1333], ["Si", 0.375, 0.875, 0.1333], ["Si", 0.625, 0.125, 0.1333], ["Si", 0.875, 0.375, 0.1333], ["Si", 0.625, 0.625, 0.1333], ["Si", 0.875, 0.875, 0.1333], ["Si", 0.9983, 0.9998, 0.0874], ["Si", 0.2498, 0.2515, 0.0883], ["Si", 0.9993, 0.4995, 0.0877], ["Si", 0.2502, 0.752, 0.088], ["Si", 0.4972, 0.998, 0.0898], ["Si", 0.7497, 0.2524, 0.0875], ["Si", 0.5015, 0.4943, 0.088], ["Si", 0.7559, 0.748, 0.0895], ["Si", 0.1265, 0.3768, 0.0427], ["Si", 0.3743, 0.1232, 0.0442], ["Si", 0.1221, 0.8731, 0.0409], ["Si", 0.3752, 0.6219, 0.0457], ["Si", 0.6256, 0.3729, 0.0397], ["Si", 0.8721, 0.1253, 0.0427], ["Si", 0.6274, 0.8732, 0.0487], ["Si", 0.876, 0.6248, 0.0416], ["Si", 0.0106, 0.2401, 0.9993], ["Si", 0.2206, 0.0297, 0.0007], ["Si", 0.024, 0.7227, 0.9959], ["Si", 0.2369, 0.5196, 0.9989], ["Si", 0.5221, 0.216, 0.999], ["Si", 0.7279, 0.0093, 0.002], ["Si", 0.5236, 0.7297, 0.0063], ["Si", 0.729, 0.5258, 0.9965], ["O", 0.6314, 0.7594, 0.7787], ["O", 0.4724, 0.3957, 0.6747], ["O", 0.0244, 0.1664, 0.6134], ["O", 0.7415, 0.754, 0.5859], ["Sc", 0.6607, 0.1596, 0.5279], ["O", 0.6286, 0.1269, 0.4586], ["Sc", 0.8213, 0.7976, 0.6431], ["O", 0.2982, 0.7908, 0.7057], ["O", 0.7267, 0.9957, 0.5533], ["O", 0.2114, 0.9313, 0.7847], ["Sc", 0.5226, 0.584, 0.6569], ["O", 0.7155, 0.951, 0.6427], ["Ti", 0.102, 0.8635, 0.59], ["O", 0.742, 0.4749, 0.5539], ["O", 0.2361, 0.759, 0.8951], ["O", 0.9845, 0.761, 0.9456], ["O", 0.2654, 0.8303, 0.4838], ["O", 0.1313, 0.6206, 0.9839], ["Ti", 0.588, 0.8502, 0.8398], ["Sc", 0.8354, 0.0923, 0.612], ["O", 0.5476, 0.5381, 0.4889], ["O", 0.5226, 0.9541, 0.7895], ["O", 0.256, 0.2068, 0.4978], ["O", 0.2138, 0.7534, 0.6142], ["O", 0.1141, 0.1317, 0.9836], ["Sc", 0.1276, 0.2975, 0.743], ["O", 0.461, 0.8019, 0.9663], ["O", 0.787, 0.4888, 0.9499], ["Sc", 0.8817, 0.3919, 0.9089], ["O", 0.9533, 0.0825, 0.813], ["Sc", 0.1536, 0.6481, 0.6707], ["O", 0.4331, 0.8944, 0.8645], ["Sc", 0.8723, 0.8757, 0.9104], ["O", 0.8427, 0.618, 0.7777], ["O", 0.7605, 0.2495, 0.8929], ["Sc", 0.382, 0.39, 0.5515], ["O", 0.9001, 0.3809, 0.6542], ["O", 0.3689, 0.7013, 0.7953], ["O", 0.5766, 0.6994, 0.8603], ["O", 0.9079, 0.1031, 0.6794], ["O", 0.291, 0.4834, 0.8343], ["Sc", 0.8488, 0.845, 0.5414], ["O", 0.9319, 0.2726, 0.7456], ["O", 0.7682, 0.4517, 0.7222], ["O", 0.7899, 0.2368, 0.5702], ["O", 0.1291, 0.6924, 0.8216], ["O", 0.2003, 0.9668, 0.5652], ["Sc", 0.6316, 0.6197, 0.5376], ["O", 0.9508, 0.655, 0.6521], ["Sc", 0.8741, 0.377, 0.532], ["Sc", 0.3709, 0.6644, 0.5814], ["Sc", 0.6555, 0.3613, 0.5977], ["O", 0.4505, 0.0134, 0.495], ["O", 0.3817, 0.382, 0.4672], ["Sc", 0.1402, 0.8822, 0.7275], ["O", 0.1045, 0.6879, 0.7347], ["O", 0.7799, 0.2708, 0.487], ["Sc", 0.2717, 0.8218, 0.8338], ["O", 0.972, 0.2886, 0.9517], ["Sc", 0.8026, 0.2718, 0.6961], ["O", 0.1527, 0.954, 0.6607], ["O", 0.7799, 0.9359, 0.9605], ["Sc", 0.0922, 0.582, 0.5329], ["O", 0.4912, 0.2263, 0.7523], ["Sc", 0.9027, 0.0622, 0.7473], ["Sc", 0.6558, 0.3402, 0.8472], ["Ti", 0.1257, 0.1026, 0.9126], ["O", 0.6894, 0.2129, 0.6464], ["O", 0.6714, 0.1707, 0.8176], ["Sc", 0.9651, 0.7449, 0.7939], ["O", 0.4962, 0.5158, 0.5839], ["Sc", 0.3666, 0.3516, 0.9147], ["O", 0.8825, 0.8856, 0.4658], ["Sc", 0.0716, 0.6702, 0.8887], ["Sc", 0.8882, 0.4364, 0.7799], ["Sc", 0.3616, 0.8909, 0.6538], ["Ti", 0.3015, 0.4098, 0.6626], ["Sc", 0.4713, 0.561, 0.8375], ["O", 0.131, 0.4702, 0.6686], ["O", 0.7241, 0.9338, 0.8641], ["O", 0.2687, 0.5476, 0.5439], ["O", 0.4819, 0.7576, 0.6329], ["Ti", 0.0794, 0.1079, 0.6668], ["O", 0.1761, 0.227, 0.8027], ["O", 0.0758, 0.4461, 0.7848], ["O", 0.1278, 0.6332, 0.462], ["O", 0.2897, 0.4267, 0.7348], ["Ti", 0.6871, 0.6302, 0.7488], ["O", 0.1719, 0.2463, 0.6782], ["Sc", 0.8103, 0.1044, 0.8606], ["O", 0.2767, 0.3514, 0.6065], ["O", 0.4545, 0.2491, 0.9536], ["Ti", 0.5852, 0.1047, 0.7719], ["O", 0.2492, 0.0011, 0.9475], ["O", 0.0925, 0.0856, 0.736], ["O", 0.8246, 0.4078, 0.8377], ["O", 0.5382, 0.2758, 0.5555], ["O", 0.9344, 0.9165, 0.6031], ["O", 0.5025, 0.7548, 0.549], ["O", 0.1949, 0.251, 0.8956], ["O", 0.6243, 0.1108, 0.9869], ["Ti", 0.1239, 0.0698, 0.8066], ["O", 0.7487, 0.7293, 0.498], ["Sc", 0.474, 0.4083, 0.7412], ["O", 0.7444, 0.6896, 0.6949], ["Sc", 0.2534, 0.0106, 0.5046], ["O", 0.4781, 0.9508, 0.7033], ["O", 0.2979, 0.4715, 0.954], ["O", 0.9652, 0.0478, 0.9034], ["O", 0.1766, 0.0191, 0.8619], ["O", 0.9722, 0.4867, 0.4885], ["Sc", 0.0709, 0.3504, 0.6207], ["Sc", 0.3588, 0.8661, 0.9225], ["Sc", 0.4605, 0.8043, 0.7451], ["O", 0.3302, 0.5723, 0.6493], ["O", 0.0378, 0.4869, 0.8842], ["O", 0.9369, 0.7717, 0.8594], ["O", 0.581, 0.4759, 0.7933], ["O", 0.0752, 0.0273, 0.4829], ["O", 0.9556, 0.8859, 0.7505], ["O", 0.6226, 0.6296, 0.9872], ["Sc", 0.2159, 0.582, 0.7774], ["O", 0.4783, 0.0045, 0.6184], ["O", 0.0263, 0.7579, 0.5485], ["Ti", 0.8326, 0.5333, 0.6692], ["O", 0.7117, 0.102, 0.7308], ["Sc", 0.1463, 0.3835, 0.8457], ["O", 0.522, 0.6092, 0.7223], ["Sc", 0.5856, 0.8783, 0.5879], ["Sc", 0.5893, 0.0599, 0.6677], ["O", 0.0214, 0.4429, 0.5688], ["O", 0.6927, 0.5132, 0.6389], ["O", 0.5062, 0.4138, 0.8767]]}, "definitions": "The barrier for holes is the channel's valence edge less the insulator's, and that for electrons is the insulator's conduction edge less the channel's. By our own rule, the glass's valence edge passes over one filled level for every 20 anions, which in oxides usually puts it 0.2 to 0.7 eV under the highest, and with nitrogen can put it further. Its conduction edge passes over up to as many empty levels that are spread over fewer than ten atoms.", "run_times": ["r²SCAN and HSE06 on the channel's crystal in our DFT code (8 atoms): 26 s on 16 vCPUs (Intel Xeon).", "melt, quench and vibrations of the glass with PET-MAD, 6 runs (104 atoms): 1,713 to 5,032 s each on 4 vCPUs (AMD EPYC).", "r²SCAN relaxation of the glass in our DFT code, 6 runs (104 atoms): 136 to 363 s each on 16 vCPUs (AMD EPYC).", "levels of the glass in our DFT code, once with HSE06 and twice with dielectric-dependent PBE0, 6 runs (104 atoms): 237 to 515 s each on 16 vCPUs (AMD EPYC, Intel Xeon).", "melt and quench of the insulator on the channel with PET-MAD, 10 runs (221 atoms): 498 to 1,504 s each on 16 vCPUs (AMD EPYC, Intel Xeon).", "r²SCAN relaxation of the stack in our DFT code, 10 runs (221 atoms): 108 to 782 s each on 16 vCPUs (AMD EPYC, Intel Xeon)."]}